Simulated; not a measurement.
{"series": "Ions by the loss of F from CoFX, in the gas", "what_changes": "the ligand X", "about": "These values are gathered from the members' own records, and the series may have further members that aren't given here. A pair of members is compared in the methods that have both. The methods disagree on it if two put it in opposite orders, each by more than any stated margin, and it's otherwise too close to tell if one is within that margin. Signs are counted likewise. A percentage is null where the mean size is within the margin. Agreement between methods doesn't show that they're right.", "quantities": [{"quantity": "the threshold at 0 K of dissociative attachment, with the electron on what is lost, in eV", "methods_and_checks": ["A threshold is the least energy that an electron has to bring for the parts at rest, with no barrier or resonance calculated, and a negative one means that the step gives out energy. Single points in PySCF, in a triple-zeta basis with diffuse functions (quadruple zeta for CCSD(T)), on ωB97X-D3(BJ) structures, with a shared spin–orbit shift and, unless the value is vertical, zero-point energy. A member may never have been made. Each ion has the lowest form that any start reached. Other isomers weren't searched for, and may lie lower. Thresholds of attachment aren't checked against measurements."], "members": [{"member": "e⁻ + Co(EtCp)F → Co(EtCp) + F⁻ (X = EtCp, ethylcyclopentadienyl)", "ωB97M-V": 2.07, "PBE0-D3(BJ)": 2.13, "r²SCAN-D4": 2.2, "B2GP-PLYP-D3(BJ)": 1.73}, {"member": "e⁻ + CoHF → CoH + F⁻ (X = H)", "note": "In the reference determinant of CCSD(T), CoH is a mixture of spins (⟨S²⟩ is 2.36, against 2.00 for a pure triplet), which makes CCSD(T) and B2GP-PLYP-D3(BJ) less sure. In B2GP-PLYP-D3(BJ), CoH slid away from the electronic state that it started in.", "ωB97M-V": 1.58, "PBE0-D3(BJ)": 1.71, "r²SCAN-D4": 1.65, "B2GP-PLYP-D3(BJ)": 2.15, "CCSD(T)": 1.84}, {"member": "e⁻ + CoF2 → CoF + F⁻ (X = F)", "note": "The methods disagree on the spin of CoF: the quintet is lower in B2GP-PLYP-D3(BJ), by up to 0.10 eV. The relaxed CoF is taken as the triplet in every method. In ωB97M-V, CoF is a mixture of spins (⟨S²⟩ is 2.34, against 2.00 for a pure triplet), and no energy is corrected for that.", "ωB97M-V": 1.91, "PBE0-D3(BJ)": 2.07, "r²SCAN-D4": 2.03, "B2GP-PLYP-D3(BJ)": 2.16, "CCSD(T)": 2.19}, {"member": "e⁻ + CoFCl → CoCl + F⁻ (X = Cl)", "note": "In the reference determinant of CCSD(T), CoCl is a mixture of spins (⟨S²⟩ is 2.62, against 2.00 for a pure triplet), which makes CCSD(T) and B2GP-PLYP-D3(BJ) less sure. In B2GP-PLYP-D3(BJ), CoCl slid away from the electronic state that it started in.", "ωB97M-V": 1.63, "PBE0-D3(BJ)": 1.8, "r²SCAN-D4": 1.78, "B2GP-PLYP-D3(BJ)": 2.13, "CCSD(T)": 1.98}, {"member": "e⁻ + CoF(NH2) → Co(NH2) + F⁻ (X = NH2, amido)", "note": "In r²SCAN-D4, CoF(NH2) slid away from the electronic state that it started in. In ωB97M-V, Co(NH2) is a mixture of spins (⟨S²⟩ is 2.20, against 2.00 for a pure triplet), and no energy is corrected for that.", "ωB97M-V": 1.98, "PBE0-D3(BJ)": 2.14, "r²SCAN-D4": 2.22, "B2GP-PLYP-D3(BJ)": 2.29, "CCSD(T)": 2.23}, {"member": "e⁻ + CoF(OH) → Co(OH) + F⁻ (X = OH, hydroxo)", "note": "In B2GP-PLYP-D3(BJ), CoF(OH) slid away from the electronic state that it started in. In ωB97M-V, Co(OH) is a mixture of spins (⟨S²⟩ is 2.29, against 2.00 for a pure triplet), and no energy is corrected for that.", "ωB97M-V": 1.99, "PBE0-D3(BJ)": 2.05, "r²SCAN-D4": 2.13, "B2GP-PLYP-D3(BJ)": 2.18, "CCSD(T)": 2.15}, {"member": "e⁻ + CoF(iPr-amd) → Co(iPr-amd) + F⁻ (X = iPr-amd, N,N'-diisopropylacetamidinato)", "note": "In the reference determinant of B2GP-PLYP-D3(BJ), Co(iPr-amd) is a mixture of spins (⟨S²⟩ is 2.98, against 2.00 for a pure triplet), which makes B2GP-PLYP-D3(BJ) less sure. In B2GP-PLYP-D3(BJ), Co(iPr-amd) slid away from the electronic state that it started in.", "ωB97M-V": 2.29, "PBE0-D3(BJ)": 2.36, "r²SCAN-D4": 2.37, "B2GP-PLYP-D3(BJ)": 2.66}], "agreement": {"margin": 0.05, "all methods": {"on_each_member's_sign": {"agree": 7, "disagree": 0}, "on_each_pair's_order": {"agree": 8, "disagree": 5, "too_close_to_tell": 8}}, "PBE0-D3(BJ) against ωB97M-V": {"on_each_member's_sign": {"agree": 7, "disagree": 0}, "on_each_pair's_order": {"agree": 17, "disagree": 0, "too_close_to_tell": 4}, "mean_difference": 0.116, "mean_absolute_difference_as_percent_of_the_mean_size": 6.0, "mean_absolute_difference_in_changes_between_members_as_percent_of_their_mean_size": 20.1}, "r²SCAN-D4 against ωB97M-V": {"on_each_member's_sign": {"agree": 7, "disagree": 0}, "on_each_pair's_order": {"agree": 18, "disagree": 0, "too_close_to_tell": 3}, "mean_difference": 0.133, "mean_absolute_difference_as_percent_of_the_mean_size": 6.9, "mean_absolute_difference_in_changes_between_members_as_percent_of_their_mean_size": 21.7}, "B2GP-PLYP-D3(BJ) against ωB97M-V": {"on_each_member's_sign": {"agree": 7, "disagree": 0}, "on_each_pair's_order": {"agree": 9, "disagree": 5, "too_close_to_tell": 7}, "mean_difference": 0.264, "mean_absolute_difference_as_percent_of_the_mean_size": 18.8, "mean_absolute_difference_in_changes_between_members_as_percent_of_their_mean_size": 112.3}, "CCSD(T) against ωB97M-V": {"on_each_member's_sign": {"agree": 5, "disagree": 0}, "on_each_pair's_order": {"agree": 6, "disagree": 0, "too_close_to_tell": 4}, "mean_difference": 0.26, "mean_absolute_difference_as_percent_of_the_mean_size": 14.3, "mean_absolute_difference_in_changes_between_members_as_percent_of_their_mean_size": 35.0}}}, {"quantity": "the threshold at 0 K of dissociative ionisation, in eV", "methods_and_checks": ["A threshold is the least energy that an electron has to bring for the parts at rest, with no barrier or resonance calculated, and a negative one means that the step gives out energy. Single points in PySCF, in a triple-zeta basis with diffuse functions (quadruple zeta for CCSD(T)), on ωB97X-D3(BJ) structures, with a shared spin–orbit shift and, unless the value is vertical, zero-point energy. A member may never have been made. Each ion has the lowest form that any start reached. Other isomers weren't searched for, and may lie lower. The check that follows covers only the members that are marked as within it. On 16 measured thresholds of dissociative ionisation (of halomethanes, three hydrides and three carbonyls), ωB97M-V is off by a mean of 0.25 eV (2.1%), which passes the limit of 3% that was set beforehand, as do its trends."], "members": [{"member": "e⁻ + Co(EtCp)F → Co(EtCp)⁺ + F + 2 e⁻ (X = EtCp, ethylcyclopentadienyl)", "ωB97M-V": 11.91, "PBE0-D3(BJ)": 11.75, "r²SCAN-D4": 11.93, "B2GP-PLYP-D3(BJ)": 11.93}, {"member": "e⁻ + CoHF → CoH⁺ + F + 2 e⁻ (X = H)", "ωB97M-V": 12.98, "PBE0-D3(BJ)": 12.89, "r²SCAN-D4": 13.12, "B2GP-PLYP-D3(BJ)": 13.0, "CCSD(T)": 13.09}, {"member": "e⁻ + CoF2 → CoF⁺ + F + 2 e⁻ (X = F)", "ωB97M-V": 13.96, "PBE0-D3(BJ)": 13.92, "r²SCAN-D4": 14.11, "B2GP-PLYP-D3(BJ)": 13.98, "CCSD(T)": 14.1}, {"member": "e⁻ + CoFCl → CoCl⁺ + F + 2 e⁻ (X = Cl)", "ωB97M-V": 13.71, "PBE0-D3(BJ)": 13.61, "r²SCAN-D4": 13.76, "B2GP-PLYP-D3(BJ)": 13.74, "CCSD(T)": 13.87}, {"member": "e⁻ + CoF(NH2) → Co(NH2)⁺ + F + 2 e⁻ (X = NH2, amido)", "note": "In r²SCAN-D4, CoF(NH2) slid away from the electronic state that it started in.", "ωB97M-V": 12.64, "PBE0-D3(BJ)": 12.54, "r²SCAN-D4": 12.77, "B2GP-PLYP-D3(BJ)": 12.75, "CCSD(T)": 12.82}, {"member": "e⁻ + CoF(OH) → Co(OH)⁺ + F + 2 e⁻ (X = OH, hydroxo)", "note": "In B2GP-PLYP-D3(BJ), CoF(OH) slid away from the electronic state that it started in.", "ωB97M-V": 13.36, "PBE0-D3(BJ)": 13.21, "r²SCAN-D4": 13.48, "B2GP-PLYP-D3(BJ)": 13.34, "CCSD(T)": 13.43}, {"member": "e⁻ + CoF(iPr-amd) → Co(iPr-amd)⁺ + F + 2 e⁻ (X = iPr-amd, N,N'-diisopropylacetamidinato)", "ωB97M-V": 11.48, "PBE0-D3(BJ)": 11.28, "r²SCAN-D4": 11.39, "B2GP-PLYP-D3(BJ)": 11.46}], "agreement": {"margin": 0.05, "all methods": {"on_each_member's_sign": {"agree": 7, "disagree": 0}, "on_each_pair's_order": {"agree": 21, "disagree": 0}}, "PBE0-D3(BJ) against ωB97M-V": {"on_each_member's_sign": {"agree": 7, "disagree": 0}, "on_each_pair's_order": {"agree": 21, "disagree": 0}, "mean_difference": -0.12, "mean_absolute_difference_as_percent_of_the_mean_size": 0.9, "mean_absolute_difference_in_changes_between_members_as_percent_of_their_mean_size": 5.7}, "r²SCAN-D4 against ωB97M-V": {"on_each_member's_sign": {"agree": 7, "disagree": 0}, "on_each_pair's_order": {"agree": 21, "disagree": 0}, "mean_difference": 0.0743, "mean_absolute_difference_as_percent_of_the_mean_size": 0.8, "mean_absolute_difference_in_changes_between_members_as_percent_of_their_mean_size": 8.8}, "B2GP-PLYP-D3(BJ) against ωB97M-V": {"on_each_member's_sign": {"agree": 7, "disagree": 0}, "on_each_pair's_order": {"agree": 21, "disagree": 0}, "mean_difference": 0.0229, "mean_absolute_difference_as_percent_of_the_mean_size": 0.3, "mean_absolute_difference_in_changes_between_members_as_percent_of_their_mean_size": 4.2}, "CCSD(T) against ωB97M-V": {"on_each_member's_sign": {"agree": 5, "disagree": 0}, "on_each_pair's_order": {"agree": 10, "disagree": 0}, "mean_difference": 0.132, "mean_absolute_difference_as_percent_of_the_mean_size": 1.0, "mean_absolute_difference_in_changes_between_members_as_percent_of_their_mean_size": 8.0}}}, {"quantity": "the threshold at 0 K of dissociative attachment, with the electron on what remains, in eV", "methods_and_checks": ["A threshold is the least energy that an electron has to bring for the parts at rest, with no barrier or resonance calculated, and a negative one means that the step gives out energy. Single points in PySCF, in a triple-zeta basis with diffuse functions (quadruple zeta for CCSD(T)), on ωB97X-D3(BJ) structures, with a shared spin–orbit shift and, unless the value is vertical, zero-point energy. A member may never have been made. Each ion has the lowest form that any start reached. Other isomers weren't searched for, and may lie lower. Thresholds of attachment aren't checked against measurements."], "members": [{"member": "e⁻ + Co(EtCp)F → Co(EtCp)⁻ + F (X = EtCp, ethylcyclopentadienyl)", "ωB97M-V": 4.75, "PBE0-D3(BJ)": 4.55, "r²SCAN-D4": 4.5, "B2GP-PLYP-D3(BJ)": 4.31}, {"member": "e⁻ + CoHF → CoH⁻ + F (X = H)", "note": "The methods disagree on the spin of CoH⁻: the doublet is lower in B2GP-PLYP-D3(BJ), by up to 0.23 eV. The relaxed CoH⁻ is taken as the quartet in every method.", "ωB97M-V": 4.41, "PBE0-D3(BJ)": 4.29, "r²SCAN-D4": 4.18, "B2GP-PLYP-D3(BJ)": 4.8, "CCSD(T)": 4.55}, {"member": "e⁻ + CoF2 → CoF⁻ + F (X = F)", "ωB97M-V": 3.84, "PBE0-D3(BJ)": 3.81, "r²SCAN-D4": 3.78, "B2GP-PLYP-D3(BJ)": 3.94, "CCSD(T)": 3.94}, {"member": "e⁻ + CoFCl → CoCl⁻ + F (X = Cl)", "ωB97M-V": 3.61, "PBE0-D3(BJ)": 3.56, "r²SCAN-D4": 3.5, "B2GP-PLYP-D3(BJ)": 3.78, "CCSD(T)": 3.74}, {"member": "e⁻ + CoF(NH2) → Co(NH2)⁻ + F (X = NH2, amido)", "note": "In r²SCAN-D4, CoF(NH2) slid away from the electronic state that it started in.", "ωB97M-V": 4.47, "PBE0-D3(BJ)": 4.42, "r²SCAN-D4": 4.52, "B2GP-PLYP-D3(BJ)": 4.6, "CCSD(T)": 4.51}, {"member": "e⁻ + CoF(OH) → Co(OH)⁻ + F (X = OH, hydroxo)", "note": "In B2GP-PLYP-D3(BJ), CoF(OH) slid away from the electronic state that it started in.", "ωB97M-V": 4.24, "PBE0-D3(BJ)": 4.11, "r²SCAN-D4": 4.22, "B2GP-PLYP-D3(BJ)": 4.27, "CCSD(T)": 4.22}, {"member": "e⁻ + CoF(iPr-amd) → Co(iPr-amd)⁻ + F (X = iPr-amd, N,N'-diisopropylacetamidinato)", "note": "The methods disagree on the spin of Co(iPr-amd)⁻: the doublet is lower in B2GP-PLYP-D3(BJ), by up to 0.10 eV. The relaxed Co(iPr-amd)⁻ is taken as the quartet in every method.", "ωB97M-V": 5.22, "PBE0-D3(BJ)": 5.08, "r²SCAN-D4": 5.02, "B2GP-PLYP-D3(BJ)": 5.38}], "agreement": {"margin": 0.05, "all methods": {"on_each_member's_sign": {"agree": 7, "disagree": 0}, "on_each_pair's_order": {"agree": 16, "disagree": 3, "too_close_to_tell": 2}}, "PBE0-D3(BJ) against ωB97M-V": {"on_each_member's_sign": {"agree": 7, "disagree": 0}, "on_each_pair's_order": {"agree": 21, "disagree": 0}, "mean_difference": -0.103, "mean_absolute_difference_as_percent_of_the_mean_size": 2.4, "mean_absolute_difference_in_changes_between_members_as_percent_of_their_mean_size": 11.2}, "r²SCAN-D4 against ωB97M-V": {"on_each_member's_sign": {"agree": 7, "disagree": 0}, "on_each_pair's_order": {"agree": 19, "disagree": 0, "too_close_to_tell": 2}, "mean_difference": -0.117, "mean_absolute_difference_as_percent_of_the_mean_size": 3.0, "mean_absolute_difference_in_changes_between_members_as_percent_of_their_mean_size": 21.2}, "B2GP-PLYP-D3(BJ) against ωB97M-V": {"on_each_member's_sign": {"agree": 7, "disagree": 0}, "on_each_pair's_order": {"agree": 17, "disagree": 3, "too_close_to_tell": 1}, "mean_difference": 0.0771, "mean_absolute_difference_as_percent_of_the_mean_size": 4.6, "mean_absolute_difference_in_changes_between_members_as_percent_of_their_mean_size": 41.1}, "CCSD(T) against ωB97M-V": {"on_each_member's_sign": {"agree": 5, "disagree": 0}, "on_each_pair's_order": {"agree": 9, "disagree": 0, "too_close_to_tell": 1}, "mean_difference": 0.078, "mean_absolute_difference_as_percent_of_the_mean_size": 2.1, "mean_absolute_difference_in_changes_between_members_as_percent_of_their_mean_size": 17.9}}}]}